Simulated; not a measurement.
{"formula": "BaCa2Zn", "space_group": "P4mm", "property": "plasma frequency and Fermi velocity", "method": {"name": "r²SCAN", "program": "The DFT code and BoltzTraP2 26.3.1", "known_error": "In our tests on 28 metals, its plasma frequencies missed the measured ones by 13% in the median and were mostly too high, most of all in the magnets Fe and FeSn, at 1.7 and 2.6 times the measured."}, "notes": ["BoltzTraP2 interpolated the bands from 140 irreducible k-points. The sums over the Fermi surface are at 300 K, without spin–orbit coupling. The plasma frequency is Drude's, unscreened. All electrons are taken to have one mean free path λ, which isn't calculated. Correlations that make electrons heavier are left out.", "These are the figures of the magnetic order that is given, and can change much with that order.", "The remaining notes are on the crystal's structure and ground state.", "r²SCAN can give a metal moments that are too large, or that the real one lacks, and can choose the wrong order."], "structure": {"cell": {"a": 3.932, "c": 9.848}, "sites": [["Ba", "1a", 0, 0, 0], ["Ca", "1a", 0, 0, 0.3716], ["Ca", "1b", 0.5, 0.5, 0.6539], ["Zn", "1b", 0.5, 0.5, 0.2206]], "relaxed_in": "r²SCAN", "starting_structure": "a calculated one from the Alexandria database"}, "values": {"plasma_frequency_eV": 2.99, "rms_fermi_velocity_1e5_m_per_s": 4.18, "resistivity_times_mean_free_path_1e-16_ohm_m2": 24.8, "lowest_plasma_frequency_eV": 2.35, "highest_plasma_frequency_eV": 3.27, "resistivity_times_mean_free_path_along_best_axis_1e-16_ohm_m2": 20.8, "resistivity_times_mean_free_path_along_worst_axis_1e-16_ohm_m2": 39.7, "spin_polarisation_of_current_percent": 18}, "ground_state": {"method": "r²SCAN", "program": "dft", "energy_above_hull_meV_per_atom": 27, "magnetic_order": "ferrimagnetic"}, "notes_on_the_results": {"notes": ["The plasma frequency is 3.27 eV in the ab plane and 2.35 along c, with a root mean square of 2.99.", "The resistivity times λ is 20.8 × 10⁻¹⁶ Ω m² in the ab plane and 39.7 along c, with a harmonic mean of 24.8.", "The mean plasma frequency is 1.92 eV for the spin of the positive moments and 2.30 eV for the spin of the negative moments, which add in squares. In these sums the two spins have 0.26 and 0.48 states per eV and atom, with root-mean-square velocities of 4.51 and 4.00 × 10⁵ m/s. With one relaxation time, the current's spin polarisation is 18%, in favour of the spin of the negative moments."]}, "run_times": {"this_property": ["r²SCAN single point with band energies, 3 runs (4 atoms, 1,440 k-points, spin-polarised): from 23 s (bands at 60 k-points) to 37 s (bands at 320 k-points) on 16 vCPUs (AMD EPYC), summing to 97 s.", "BoltzTraP2, band interpolation and Boltzmann transport, 2 runs (4 atoms, 8 bands): 4 s (60 irreducible k-points) and 4 s (140 irreducible k-points) on 4 vCPUs (AMD EPYC).", "Together these used 26 vCPU-minutes."]}}